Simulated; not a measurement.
{"material": "amorphous SiO₂", "defect": "Pt in place of Si", "method": "These results are calculated by density functional theory, in the hybrid HSE06 unless a key names another functional. The film is modelled by 6 periodic cells, with no surface, which were chosen from 12 for a low energy, a wide gap and few dangling bonds. First the learned potential PET-MAD-S 1.6 quenched them from the melt at about 80 K/ps, with springs to keep hot anions from pairing. r²SCAN then aged each by keeping whichever of over 100 local disturbances lowered it, and r²SCAN+rVV10 relaxed it to zero stress. Plain r²SCAN then relaxed its atoms once more. Each site is a random Si atom of a cell. The film only relaxes about the defect, and isn't melted or annealed with it, so an impurity that was there during growth may be bonded otherwise. Our plane-wave PAW DFT code relaxed each charge at fixed volume and spin, first in r²SCAN (500 eV) from distorted starts and from the neighbouring charges' structures, and then in HSE06 (450 eV) from the best of those, at the k-point (¼, ¼, ¼), with Γ too for the band edges. Spin–orbit coupling and zero-point motion are left out. Charged cells have Kumagai and Oba's correction, and vertical levels that of Gake et al., both in our own code, with the film's dielectric constants from perturbation theory in r²SCAN, at Γ in one to three of its cells.", "known_error": "In our tests, mostly on vacancies, H and main-group guests in oxides and nitrides, a site's thermodynamic level in HSE06 moved by 0.05 eV in VASP at the same structures (root mean square), by 0.2 in a cell four times as large, and by 0.2 with 60% more starts, which moved a mean of six sites by 0.1. Most hardly moved, and a few by 1 eV or more. Those starts moved HSE06's vertical levels by 0.4 eV, and formation energies in both HSE06 and r²SCAN by 0.2, apart from two sites in Si₃N₄. Where we compared them, HSE06's gaps of such cells lay from about 1.5 eV under measured ones (SiO₂ and AlN) to about 1 over (Nb₂O₅), so whether a level near an edge is in a real film's gap isn't settled.", "check_against_measurements": "In HSE06, eleven vertical levels in amorphous oxides were 0.9 eV from measured absorption, photoemission and detrapping energies (root mean square), which misses our bar of 0.6, though an absorption also has the attraction that these leave out. The error in a change was 1.2 eV, against 2.1 for predicting none. HSE06's thermodynamic levels in two silicate glasses failed against redox potentials in melts: under 80% of pairs were in order, and changes were worse than predicting none. A melt compensates each charge and these cells don't, and the errors follow the defect's charge, by about 1 eV for each unit.", "warnings": ["Some of these results are doubtful; see the notes after them."], "definitions": "A level is the Fermi level at which two relaxed charges are equal in energy, whatever barrier lies between them. A vertical level keeps the atoms of its first charge, and has no attraction between electron and hole. Each method's edges are its own highest filled and lowest empty levels of the same cell with nothing added. They can be tail states, and they and the film's own traps can lie on the miscoordinated atoms that a fast quench leaves. U is the level at which a charge gains an electron less that at which it loses one. It is given only at sites where every carrier is on or beside the defect, and the spin on the Pt changes in both steps with no bond between anions made or broken, so its mean needn't be the difference of the mean levels. A carrier counts as spread if under about half of it lies in a sphere of 15 atoms' volume. So small a cell can't hold a shallow, hydrogen-like state. A state with no unpaired electron is spin-restricted. Each method has its own state of each charge, which is the lowest that it found, except that one with a spread carrier has to be 0.7 eV lower to count, and one with a carrier trapped elsewhere 0.5 eV. Charges that weren't tried can be lower, as the film itself can trap further carriers. A bond is any contact within 0.45 Å of the covalent radii's sum that no third atom bridges at over 80°. Formation energies have the Fermi level at the method's own valence edge, and exchange atoms with fcc Pt and Si. They leave out what the glass itself gained, where undoing the defect shows a gain. If the Pt held all the change, its formal valence would be the charge plus 4. An atom's spin or share is that in its Voronoi cell.", "charges_tried": ["+1", "0", "−1", "−2"], "charges_left_out_as_too_large_for_the_cell": ["−3", "−4"], "site": "2 of 6", "place_angstrom": [0.06, 3.68, 2.53], "bonds_of_the_Si_that_was_there_in_r2scan": "O at 1.60, O at 1.61, O at 1.61, O at 1.64 Å", "the_host_cells_atoms_by_number_of_bonds_in_r2scan": {"O": {"2": 72}, "Si": {"4": 36}}, "structure_before_relaxing_made_from_the_r2scan_host": {"lattice_angstrom": [[11.727, 0.015, -0.007], [0.015, 11.403, 0.171], [-0.007, 0.171, 11.573]], "positions_angstrom": {"O1": [3.82, 2.45, 1.67], "O2": [4.86, 1.62, 11.24], "O3": [5.85, 9.45, 1.54], "O4": [7.17, 10.68, 3.38], "O5": [0.85, 3.22, 7.81], "O6": [8.36, 8.76, 2.03], "O7": [6.43, 3.31, 5.99], "O8": [9.11, 4.17, 11.43], "O9": [11.18, 3.27, 10.03], "O10": [3.22, 9.47, 1.35], "O11": [8.32, 3.77, 4.19], "O12": [1.16, 5.36, 11.24], "O13": [7.91, 1.78, 7.53], "O14": [8.79, 6.46, 0.84], "O15": [11.63, 5.28, 2.88], "O16": [5.78, 6.83, 11.23], "O17": [3.09, 5.37, 9.44], "O18": [7.32, 2.04, 10.7], "O19": [3.64, 5.29, 0.4], "O20": [8.17, 5.28, 6.36], "O21": [9.35, 11.15, 6.89], "O22": [2.46, 0.52, 0.26], "O23": [4.16, 6.84, 4.23], "O24": [1.59, 3.27, 2.78], "O25": [9.71, 1.6, 11.51], "O26": [4.35, 0.02, 2.32], "O27": [10.11, 4.2, 7.78], "O28": [1.82, 3.36, 5.32], "O29": [9.74, 2.1, 5.67], "O30": [3.39, 2.97, 7.4], "O31": [10.5, 1.63, 8.13], "O32": [2.71, 7.66, 7.98], "O33": [7.91, 6.12, 9.99], "O34": [2.26, 5.29, 6.94], "O35": [10.15, 9.5, 11.03], "O36": [11.37, 3.28, 1.02], "O37": [10.45, 6.17, 10.46], "O38": [9.48, 6.71, 3.33], "O39": [6.07, 1.78, 3.05], "O40": [0.41, 8.67, 6.94], "O41": [2.91, 10.07, 10.35], "O42": [8.49, 11.21, 10.05], "O43": [2.39, 10.21, 7.74], "O44": [5.48, 5.63, 2.1], "O45": [10.49, 5.0, 5.21], "O46": [3.56, 0.79, 8.89], "O47": [9.61, 8.83, 5.98], "O48": [8.69, 1.38, 3.32], "O49": [3.83, 4.37, 3.79], "O50": [10.86, 8.05, 1.54], "O51": [5.88, 4.16, 11.47], "O52": [2.65, 8.63, 5.55], "O53": [0.72, 6.24, 8.84], "O54": [0.58, 7.9, 10.9], "O55": [0.8, 9.96, 0.5], "O56": [4.88, 9.89, 8.46], "O57": [7.2, 9.56, 7.13], "O58": [11.51, 7.32, 4.8], "O59": [6.25, 5.4, 4.52], "O60": [7.83, 11.16, 0.94], "O61": [7.63, 8.71, 10.56], "O62": [7.03, 0.81, 5.27], "O63": [10.34, 6.71, 7.13], "O64": [10.8, 2.86, 3.47], "O65": [5.33, 1.24, 7.14], "O66": [3.54, 1.84, 4.09], "O67": [5.32, 2.93, 9.14], "O68": [4.46, 9.29, 3.81], "O69": [5.12, 8.33, 6.26], "O70": [9.31, 9.15, 8.58], "O71": [6.15, 7.63, 8.66], "O72": [2.7, 3.19, 10.94], "Si73": [8.33, 0.85, 11.11], "Si74": [0.28, 6.41, 10.38], "Si75": [5.88, 2.74, 10.65], "Si76": [4.47, 9.85, 2.3], "Si77": [10.8, 6.07, 4.03], "Si78": [5.82, 8.86, 7.63], "Si79": [11.47, 8.79, 0.22], "Si80": [9.37, 1.3, 7.03], "Si81": [6.67, 1.8, 6.49], "Si82": [3.46, 10.57, 8.91], "Si83": [10.33, 3.1, 11.4], "Si84": [8.88, 9.63, 10.06], "Si85": [6.84, 7.34, 10.1], "Si86": [11.11, 3.1, 8.43], "Si87": [3.4, 1.83, 0.23], "Si88": [8.82, 9.66, 7.13], "Si89": [2.02, 8.8, 7.04], "Si90": [7.33, 9.98, 1.93], "Si91": [4.92, 5.55, 3.63], "Si92": [2.36, 10.31, 0.25], "Si93": [4.12, 8.26, 4.99], "Si94": [10.93, 7.91, 6.2], "Si95": [4.49, 1.52, 2.82], "Si96": [7.23, 0.81, 3.68], "Si97": [7.3, 4.45, 5.26], "Si98": [9.41, 2.56, 4.17], "Si99": [9.04, 5.75, 11.09], "Si100": [2.69, 3.24, 3.97], "Si101": [2.24, 6.15, 8.3], "Si102": [2.64, 4.81, 10.9], "Si103": [4.38, 2.0, 8.19], "Si104": [9.36, 7.51, 1.93], "Si105": [5.25, 5.38, 0.51], "Si106": [9.77, 5.28, 6.65], "Si107": [2.07, 3.68, 6.87], "Pt108": [0.06, 3.68, 2.53]}}, "gap_in_hse06_ev": 7.51, "gap_in_r2scan_ev": 6.36, "levels": [{"charges": "+1/0", "above_valence_edge_in_hse06_ev": 1.2, "below_conduction_edge_in_hse06_ev": 6.31, "above_valence_edge_in_r2scan_ev": 0.69}, {"charges": "0/−1", "above_valence_edge_in_hse06_ev": 3.3, "below_conduction_edge_in_hse06_ev": 4.22, "above_valence_edge_in_r2scan_ev": 2.67}, {"charges": "−1/−2", "above_valence_edge_in_hse06_ev": 5.55, "below_conduction_edge_in_hse06_ev": 1.96, "above_valence_edge_in_r2scan_ev": 4.77}], "vertical_levels": [{"from_charge": "+1", "to_charge": "0", "above_valence_edge_in_hse06_ev": 2.07, "below_conduction_edge_in_hse06_ev": 5.45}, {"from_charge": "0", "to_charge": "+1", "above_valence_edge_in_hse06_ev": 0.34, "below_conduction_edge_in_hse06_ev": 7.17}, {"from_charge": "0", "to_charge": "−1", "above_valence_edge_in_hse06_ev": 4.26, "below_conduction_edge_in_hse06_ev": 3.26}, {"from_charge": "−1", "to_charge": "0", "above_valence_edge_in_hse06_ev": 2.34, "below_conduction_edge_in_hse06_ev": 5.17}, {"from_charge": "−1", "to_charge": "−2", "above_valence_edge_in_hse06_ev": 6.7, "below_conduction_edge_in_hse06_ev": 0.81}, {"from_charge": "−2", "to_charge": "−1", "above_valence_edge_in_hse06_ev": 4.55, "below_conduction_edge_in_hse06_ev": 2.96}], "u_by_charge_in_hse06_ev": {"0": 2.1, "−1": 2.26}, "states_in_hse06": [{"charge": "+1", "unpaired_electrons": 3, "carriers": "on or beside the defect", "lowest_of_the_charges_tried_at_fermi_levels": "below 1.20 eV", "formation_energy_in_r2scan_ev": 9.61, "correction_included_in_hse06_ev": 0.56, "bonds_of_the_added_Pt": "O at 1.83, O at 1.84, O at 1.86, O at 1.87 Å", "atoms_with_most_spin": [{"atom": "Pt108", "spin": 1.24}, {"atom": "O24", "spin": 0.53, "from_the_added_atom_angstrom": 1.8, "bonds": "Si at 1.70, Pt at 1.83 Å"}, {"atom": "O36", "spin": 0.41, "from_the_added_atom_angstrom": 1.9, "bonds": "Si at 1.69, Pt at 1.87 Å"}, {"atom": "O64", "spin": 0.35, "from_the_added_atom_angstrom": 1.8, "bonds": "Si at 1.65, Pt at 1.84 Å"}], "unpaired_electrons_tried_in_either_method": [1, 3, 5], "starts": {"HSE06": 3, "r²SCAN": 11}, "largest_force_ev_per_angstrom": 0.024, "relaxed_positions_of_atoms_that_moved_over_0.15_angstrom": {"O3": [5.84, 9.36, 1.7], "O7": [6.12, 3.51, 6.11], "O8": [9.32, 4.09, 11.53], "O9": [11.17, 3.04, 9.95], "O11": [8.0, 3.81, 4.39], "O13": [8.06, 2.15, 7.16], "O15": [12.03, 5.35, 3.46], "O20": [8.04, 5.35, 6.57], "O21": [9.14, 11.3, 6.63], "O23": [4.03, 6.9, 4.16], "O24": [1.87, 3.46, 2.67], "O25": [9.65, 1.43, 11.45], "O29": [9.93, 2.18, 5.27], "O31": [10.56, 1.67, 7.78], "O33": [7.91, 5.96, 10.06], "O34": [2.42, 5.25, 6.97], "O36": [11.51, 2.67, 0.99], "O38": [9.66, 6.7, 3.29], "O39": [6.04, 1.77, 2.79], "O40": [0.37, 8.72, 7.14], "O42": [8.31, 11.16, 10.03], "O45": [10.29, 5.09, 5.34], "O48": [8.6, 1.58, 3.12], "O49": [4.01, 4.39, 3.84], "O58": [11.51, 7.38, 5.03], "O59": [6.22, 5.68, 4.63], "O61": [7.73, 8.58, 10.47], "O62": [6.91, 1.09, 5.11], "O63": [10.2, 6.8, 7.27], "O64": [10.02, 3.72, 2.91], "O65": [5.51, 1.25, 7.24], "O68": [4.36, 9.36, 3.9], "O70": [9.32, 9.37, 8.47], "Si77": [10.83, 6.16, 4.25], "Si80": [9.43, 1.45, 6.66], "Si81": [6.64, 2.0, 6.4], "Si83": [10.36, 2.86, 11.33], "Si88": [8.75, 9.8, 7.02], "Si94": [10.87, 8.0, 6.39], "Si96": [7.19, 0.91, 3.54], "Si97": [7.1, 4.63, 5.46], "Si98": [9.17, 2.81, 4.0], "Si100": [2.88, 3.29, 4.03], "Si106": [9.64, 5.37, 6.81]}}, {"charge": "0", "unpaired_electrons": 2, "carriers": "on or beside the defect", "lowest_of_the_charges_tried_at_fermi_levels": "above 1.20 eV and below 3.30 eV", "formation_energy_in_r2scan_ev": 10.3, "bonds_of_the_added_Pt": "O at 1.88, O at 1.88, O at 1.89, O at 1.89 Å", "atoms_with_most_spin": [{"atom": "Pt108", "spin": 0.98}, {"atom": "O36", "spin": 0.29, "from_the_added_atom_angstrom": 1.9, "bonds": "Si at 1.64, Pt at 1.88 Å"}, {"atom": "O24", "spin": 0.27, "from_the_added_atom_angstrom": 1.9, "bonds": "Si at 1.62, Pt at 1.88 Å"}, {"atom": "O15", "spin": 0.22, "from_the_added_atom_angstrom": 1.9, "bonds": "Si at 1.62, Pt at 1.89 Å"}], "unpaired_electrons_tried_in_either_method": [0, 2, 4], "starts": {"HSE06": 1, "r²SCAN": 10}, "largest_force_ev_per_angstrom": 0.028, "relaxed_positions_of_atoms_that_moved_over_0.15_angstrom": {"O3": [5.84, 9.38, 1.72], "O7": [6.11, 3.53, 6.16], "O8": [9.31, 4.08, 11.51], "O9": [11.17, 3.04, 9.94], "O11": [7.96, 3.77, 4.46], "O13": [8.06, 2.16, 7.16], "O15": [12.04, 5.36, 3.44], "O20": [8.03, 5.36, 6.6], "O21": [9.15, 11.31, 6.63], "O24": [1.92, 3.55, 2.69], "O25": [9.65, 1.43, 11.41], "O29": [9.94, 2.19, 5.27], "O31": [10.56, 1.68, 7.77], "O33": [7.92, 5.95, 10.07], "O34": [2.43, 5.25, 6.99], "O36": [11.51, 2.65, 0.97], "O38": [9.65, 6.74, 3.32], "O39": [6.05, 1.77, 2.8], "O40": [0.37, 8.72, 7.13], "O42": [8.29, 11.16, 10.03], "O45": [10.28, 5.1, 5.36], "O48": [8.61, 1.61, 3.13], "O49": [4.08, 4.37, 3.93], "O58": [11.5, 7.35, 5.03], "O59": [6.25, 5.7, 4.65], "O61": [7.75, 8.57, 10.48], "O62": [6.89, 1.1, 5.12], "O63": [10.19, 6.82, 7.29], "O64": [9.98, 3.85, 2.97], "O65": [5.52, 1.26, 7.25], "O68": [4.37, 9.37, 3.91], "O70": [9.33, 9.38, 8.48], "Si77": [10.83, 6.12, 4.23], "Si80": [9.44, 1.46, 6.64], "Si81": [6.64, 2.02, 6.41], "Si83": [10.38, 2.86, 11.35], "Si88": [8.76, 9.81, 7.02], "Si94": [10.87, 7.98, 6.38], "Si96": [7.21, 0.93, 3.55], "Si97": [7.1, 4.63, 5.49], "Si98": [9.19, 2.86, 3.98], "Si100": [2.86, 3.33, 3.99], "Si106": [9.64, 5.38, 6.82]}}, {"charge": "−1", "unpaired_electrons": 1, "carriers": "on or beside the defect", "lowest_of_the_charges_tried_at_fermi_levels": "above 3.30 eV and below 5.55 eV", "formation_energy_in_r2scan_ev": 12.97, "correction_included_in_hse06_ev": 0.27, "bonds_of_the_added_Pt": "O at 1.89, O at 1.90, O at 1.97, O at 1.97 Å", "atoms_with_most_spin": [{"atom": "Pt108", "spin": 0.63}, {"atom": "O24", "spin": 0.18, "from_the_added_atom_angstrom": 1.9, "bonds": "Si at 1.60, Pt at 1.89 Å"}, {"atom": "O64", "spin": 0.14, "from_the_added_atom_angstrom": 1.9, "bonds": "Si at 1.59, Pt at 1.90 Å"}], "unpaired_electrons_tried_in_either_method": [1, 3], "starts": {"HSE06": 1, "r²SCAN": 20}, "largest_force_ev_per_angstrom": 0.024, "relaxed_positions_of_atoms_that_moved_over_0.15_angstrom": {"O3": [5.85, 9.36, 1.76], "O4": [7.31, 10.73, 3.41], "O7": [6.1, 3.51, 6.12], "O8": [9.31, 4.02, 11.49], "O9": [11.18, 3.04, 9.94], "O11": [7.97, 3.72, 4.43], "O13": [8.05, 2.14, 7.14], "O14": [8.85, 6.32, 0.9], "O15": [12.15, 5.42, 3.48], "O20": [8.03, 5.33, 6.57], "O21": [9.15, 11.31, 6.63], "O23": [4.1, 6.96, 4.14], "O24": [1.9, 3.39, 2.63], "O25": [9.62, 1.37, 11.27], "O29": [9.95, 2.2, 5.27], "O30": [3.38, 2.82, 7.38], "O31": [10.55, 1.67, 7.78], "O33": [7.91, 5.9, 10.09], "O34": [2.41, 5.23, 6.96], "O35": [10.17, 9.62, 10.91], "O36": [11.45, 2.47, 0.99], "O38": [9.71, 6.74, 3.33], "O39": [6.12, 1.78, 2.79], "O40": [0.36, 8.71, 7.16], "O42": [8.19, 11.1, 10.0], "O45": [10.3, 5.11, 5.35], "O48": [8.67, 1.57, 3.15], "O49": [3.98, 4.42, 3.92], "O50": [10.85, 8.04, 1.37], "O54": [0.51, 7.91, 10.71], "O58": [11.51, 7.37, 5.06], "O59": [6.24, 5.66, 4.63], "O61": [7.77, 8.52, 10.48], "O62": [6.9, 1.05, 5.11], "O63": [10.16, 6.82, 7.3], "O64": [9.99, 3.85, 2.94], "O65": [5.51, 1.24, 7.23], "O66": [3.68, 1.92, 4.06], "O68": [4.35, 9.43, 3.96], "O70": [9.33, 9.37, 8.48], "Si73": [8.18, 0.74, 11.07], "Si77": [10.94, 6.1, 4.22], "Si80": [9.44, 1.47, 6.63], "Si81": [6.63, 2.0, 6.38], "Si83": [10.42, 2.79, 11.37], "Si85": [6.91, 7.19, 10.08], "Si88": [8.76, 9.81, 7.03], "Si94": [10.86, 7.98, 6.39], "Si96": [7.26, 0.91, 3.55], "Si97": [7.1, 4.6, 5.45], "Si98": [9.24, 2.87, 3.95], "Si99": [9.1, 5.58, 11.15], "Si106": [9.64, 5.37, 6.8], "Pt108": [0.07, 3.81, 2.38]}}, {"charge": "−2", "unpaired_electrons": 0, "carriers": "on or beside the defect", "lowest_of_the_charges_tried_at_fermi_levels": "above 5.55 eV", "formation_energy_in_r2scan_ev": 17.74, "correction_included_in_hse06_ev": 1.34, "bonds_of_the_added_Pt": "O at 1.98, O at 1.98, O at 1.99, O at 2.01 Å", "unpaired_electrons_tried_in_either_method": [0, 2], "starts": {"HSE06": 1, "r²SCAN": 18}, "largest_force_ev_per_angstrom": 0.021, "relaxed_positions_of_atoms_that_moved_over_0.15_angstrom": {"O1": [4.02, 2.47, 1.58], "O2": [4.71, 1.61, 11.11], "O3": [5.87, 9.34, 1.8], "O4": [7.36, 10.72, 3.42], "O7": [6.07, 3.48, 6.16], "O8": [9.31, 4.0, 11.45], "O9": [11.21, 3.04, 9.96], "O11": [7.94, 3.63, 4.51], "O13": [8.05, 2.13, 7.15], "O14": [8.84, 6.32, 0.9], "O15": [12.16, 5.35, 3.57], "O18": [7.18, 1.99, 10.75], "O20": [7.99, 5.3, 6.62], "O21": [9.17, 11.32, 6.62], "O23": [4.16, 6.98, 4.13], "O24": [1.99, 3.41, 2.51], "O25": [9.6, 1.38, 11.21], "O29": [9.98, 2.24, 5.3], "O30": [3.36, 2.79, 7.35], "O31": [10.54, 1.66, 7.81], "O33": [7.91, 5.89, 10.09], "O34": [2.4, 5.2, 6.96], "O35": [10.17, 9.67, 10.93], "O36": [11.4, 2.39, 1.04], "O38": [9.74, 6.76, 3.33], "O39": [6.2, 1.78, 2.82], "O40": [0.36, 8.66, 7.18], "O41": [3.03, 10.06, 10.46], "O42": [8.15, 11.09, 10.0], "O43": [2.41, 10.11, 7.87], "O45": [10.23, 5.11, 5.37], "O48": [8.74, 1.52, 3.22], "O49": [3.97, 4.44, 3.95], "O50": [10.86, 8.03, 1.34], "O52": [2.58, 8.57, 5.68], "O53": [0.69, 6.08, 8.79], "O54": [0.48, 7.95, 10.65], "O58": [11.5, 7.33, 5.09], "O59": [6.25, 5.63, 4.64], "O60": [7.73, 11.05, 0.92], "O61": [7.79, 8.51, 10.49], "O62": [6.89, 1.0, 5.14], "O63": [10.12, 6.81, 7.32], "O64": [9.83, 3.94, 2.87], "O65": [5.51, 1.21, 7.24], "O66": [3.71, 1.93, 4.04], "O68": [4.34, 9.46, 3.99], "O70": [9.36, 9.4, 8.49], "Si73": [8.15, 0.75, 11.06], "Si77": [10.93, 6.05, 4.22], "Si79": [11.45, 8.82, 0.07], "Si80": [9.45, 1.49, 6.63], "Si81": [6.63, 1.97, 6.39], "Si83": [10.43, 2.78, 11.4], "Si85": [6.92, 7.19, 10.1], "Si88": [8.78, 9.83, 7.04], "Si89": [1.97, 8.73, 7.17], "Si94": [10.85, 7.94, 6.41], "Si96": [7.33, 0.9, 3.59], "Si97": [7.09, 4.55, 5.48], "Si98": [9.29, 2.91, 3.93], "Si99": [9.11, 5.56, 11.16], "Si100": [2.78, 3.32, 3.86], "Si106": [9.6, 5.35, 6.82]}}], "notes_on_the_results": {"warnings": ["HSE06 often shares a hole between two O in silica, as at five of our six sites of Al there, where spin resonance finds it on one."]}}